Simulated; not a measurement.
{"formula": "Au3Sn2Sb2", "space_group": "C2/m", "property": "Bader charges", "method": {"name": "r²SCAN+rVV10, with Bader's analysis of the density", "program": "our DFT code", "known_error": "In our tests on over 100 crystals, our DFT code's and VASP's mean charges of an element differed by 0.01 e in the median, and by about 0.3 e at most, in perchlorates, where our DFT code's match a calculation with all the electrons."}, "notes": ["A Bader charge is not an oxidation state: in a salt it's usually smaller, and in an alloy it also counts how the atoms share the space.", "Our own script averages the atoms' charges, and gives any maximum of the density on a bond between two like atoms of a non-metal or metalloid to those atoms.", "Electrons between the atoms, as in an electride, count as an atom's unless the density has a maximum there.", "The values leave out spin–orbit coupling."], "values": {"mean_charges_e": {"Au": -0.7, "Sn": 0.68, "Sb": 0.36}, "mean_basin_volumes_Å3": {"Au": 23.9, "Sn": 22.3, "Sb": 25.7}}, "structure": {"cell": {"a": 12.797, "b": 4.379, "c": 7.172, "beta": 123.38}, "sites": [["Au", "2a", 0, 0, 0], ["Au", "4i", 0.2738, 0, 0.2872], ["Sn", "4i", 0.3613, 0, 0.0102], ["Sb", "4i", 0.1051, 0, 0.4646]], "relaxed_in": "r²SCAN+rVV10", "starting_structure": "a calculated one from the Alexandria database"}, "ground_state": {"method": "r²SCAN+rVV10", "program": "our DFT code", "energy_above_hull_meV_per_atom": 29, "magnetic_order": "none"}, "run_times": {"this_property": ["Our DFT code, r²SCAN+rVV10 single point with Bader charges (7 atoms, 576 k-points): 14 s on 16 vCPUs (AMD EPYC)."]}}